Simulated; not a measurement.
{"formula": "Ba2RuRhSi2", "space_group": "P-4m2", "property": "magnetic moments under pressure", "method": {"name": "r²SCAN+rVV10, from cells of slightly less and more volume with the shape and atoms relaxed, at 0 K", "program": "dft", "known_error": "In our tests of r²SCAN on three strongly magnetic metals, the net moment's fall with pressure was within 12% of the measured one in two of them, but three times too small in YFe₂, and in 29 crystals whose d ln m/d ln V was 1 or more, another meta-GGA found no magnetic order in half, and typically differed by a factor of two in the rest."}, "notes": ["Its molecules, chains or layers are only weakly bound to one another, so the modulus, and any slope per GPa, is rough.", "The remaining notes are on the crystal's structure and ground state.", "r²SCAN+rVV10 can give a metal moments that are too large, or that the real one lacks, and can choose the wrong order."], "caution": "Some of these results are doubtful; see the notes after them.", "values": {"log_moment_slope_with_log_volume": null, "hydrostatic_bulk_modulus_GPa": 23.5}, "structure": {"cell": {"a": 4.195, "c": 9.493}, "sites": [["Ba", "2g", 0, 0.5, 0.2907], ["Ru", "1a", 0, 0, 0], ["Rh", "1b", 0.5, 0.5, 0], ["Si", "2g", 0, 0.5, 0.8842]], "relaxed_in": "r²SCAN+rVV10", "starting_structure": "a calculated one from the Open Quantum Materials Database"}, "ground_state": {"method": "r²SCAN+rVV10", "program": "dft", "energy_above_hull_meV_per_atom": 0, "magnetic_order": "ferromagnetic", "kind_of_order_is_decided_in_this_method": false}, "notes_on_the_results": {"notes": ["With 2% less and more volume (steps of 0.02 in ln V), and the shape and atoms relaxed, in the same magnetic order, the pressure changes by +0.49 and −0.45 GPa, which is a bulk modulus of 23.5 GPa. Each 1% of volume changes a by 0.08% and c by 0.83%.", "The integral of the spin density's size, which is 0.15 μB per atom, changes by +1.01% when squeezed and by −1.91% when stretched. Those make no single slope, as where the spin state changes. The squeezed side alone gives a d ln m/d ln V of −0.51 and the stretched side −0.95, and neither counts as a result."]}, "run_times": {"this_property": ["r²SCAN+rVV10 relaxation in a fixed cell, 5 runs (6 atoms, 576 k-points, spin-polarised): from 13 s (1 step) to 23 s (4 steps) on 16 vCPUs (AMD EPYC), summing to 91 s."]}}